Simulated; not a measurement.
{"formula": "Mn2(SO4)3", "space_group": "C2/c", "property": "relaxed structure and formation energy", "method": {"name": "r²SCAN+U (U = 1.7 eV on Mn)", "program": "dft", "known_error": "On oxides and halides with a U in our tests, it missed measured formation enthalpies by 0.03 eV per atom and volumes by 1% on average. Its competing phases and elements may have used any of our builds. Put on one zero, their energies agreed within 0.13 meV per atom in nine of ten, but about one magnetic run in fifty ended in another state."}, "notes": ["The hull is built from a list of measured and predicted phases of these elements, in the same method. Most of those were relaxed by a learned potential and then loosely by DFT, which in a few left the potential's cell as it was.", "The energies of the metals with a U, and of O₂, F₂ and Cl₂, each have a shift that is fitted to measured formation enthalpies.", "A label such as S1 counts that element's sites, in the structure's order.", "The formation energy is relative to Mn's fitted energy, orthorhombic S₈ and O₂'s fitted energy.", "In our tests on oxides, the gap in r²SCAN with a U missed measured ones by 0.5 eV on average, and was about as often too wide as too narrow.", "r²SCAN+U can choose the wrong magnetic order, or give one to a crystal that really has none."], "caution": "Some of these results are doubtful; see the notes after them.", "structure": {"cell": {"a": 13.096, "b": 8.309, "c": 9.036, "beta": 120.29}, "sites": [["Mn", "8f", 0.1183, 0.2501, 0.0384], ["S", "4e", 0, 0.0288, 0.25], ["S", "8f", 0.1454, 0.3934, 0.6616], ["O", "8f", 0.0201, 0.3671, 0.6191], ["O", "8f", 0.0571, 0.1247, 0.1779], ["O", "8f", 0.0937, 0.0747, 0.8851], ["O", "8f", 0.1688, 0.4291, 0.1916], ["O", "8f", 0.1712, 0.328, 0.5391], ["O", "8f", 0.2175, 0.3245, 0.8399]], "relaxed_in": "r²SCAN+U (U = 1.7 eV on Mn)", "before_relaxation": {"source": "a calculated one from the Materials Project", "space_group": "C2/c", "cell": {"a": 13.146, "b": 8.317, "c": 9.195, "beta": 119.5}, "sites": [["Mn", "8f", 0.1189, 0.249, 0.0312], ["S", "4e", 0, 0.038, 0.25], ["S", "8f", 0.1467, 0.3908, 0.6683], ["O", "8f", 0.0202, 0.3719, 0.6227], ["O", "8f", 0.0581, 0.1346, 0.18], ["O", "8f", 0.0927, 0.0657, 0.8829], ["O", "8f", 0.1719, 0.4311, 0.1867], ["O", "8f", 0.1771, 0.3099, 0.5584], ["O", "8f", 0.2142, 0.3326, 0.8494]]}}, "values": {"formation_energy_eV_per_atom": -1.626, "energy_above_hull_meV_per_atom": 42, "band_gap_eV": 1.4, "gap_is_direct": true, "least_direct_gap_eV": 1.4, "density_g_per_cm3": 3.11, "volume_Å3_per_atom": 12.49, "magnetic_order": "ferromagnetic", "kind_of_order_is_decided_in_this_method": true, "net_moment_μB_per_formula_unit": 8.0, "dimensions_of_bonding": 3, "is_polar": false, "nearest_neighbours_Å": {"S–O": 1.42, "Mn–O": 1.91}, "neighbours": {"Mn": "6 O (5 at 1.91 to 2.08 and 1 at 2.76 Å)", "S1 and S2": "4 O at 1.42 to 1.51 Å", "O1, O2, O3 and O4": "1 S at 1.45 to 1.50 Å and 1 Mn at 1.91 to 2.08 Å (S–O–Mn 132 to 171°)", "O5": "1 S at 1.42 Å", "O6": "1 S at 1.51 Å and 2 Mn at 1.96 and 2.76 Å"}, "shortest_distances_of_other_pairs_Å": {"Mn–Mn": 3.85}, "lowest_mixture_of_other_formulas": [{"formula": "MnS2O7", "space_group": "C2", "share_of_atoms": 0.588, "formation_energy_eV_per_atom": -1.643, "structure_is_from": "our own calculations"}, {"formula": "MnSO4", "space_group": "Cmcm", "share_of_atoms": 0.353, "formation_energy_eV_per_atom": -1.848, "structure_is_from": "the Materials Project"}, {"formula": "O2", "share_of_atoms": 0.059}], "energy_above_that_mixture_meV_per_atom": -8}, "measured": ["Measured on Mn2(SO4)3 (phase not stated): density 3.24 g/cm³ (288 K).", "Measured on Mn2(SO4)3 (phase not stated): density 3.24 g/cm³ (given as specific gravity).", "Measured on Mn2(SO4)3 (phase not stated): density 3.24 g/cm³ (specific gravity).", "Measured on Mn2(SO4)3 (phase not stated): formation enthalpy -635 kcal/mol (298 K).", "Measured on Mn2(SO4)3 (phase not stated): formation enthalpy -666.9 kcal/mol (298 K)."], "notes_on_the_results": {"notes": ["DFT reaches this structure both by itself and after a learned potential has taken the relaxation's first steps. No distortion of lower symmetry was looked for, except any that an order of spins or orbitals brings, so the crystal may be unstable against one.", "Through its 6 O, Mn shares an edge with 1 Mn, and corners with 6 S. Through its 4 O, each S shares corners with 4 Mn.", "The crystal lies 42 meV per atom above another structure of this formula, one from the Materials Project in space group P2_1/c. That structure has a formation energy of −1.668 eV per atom and 12.1 Å³ per atom, and is listed with 68 atoms in its primitive cell. On its own mesh of k-points, that structure's gap is 1.2 eV in r²SCAN+U (a full calculation may find another magnetic order, and a gap that differs by about 1 eV).", "The gap depends on the magnetic order: on the k-points of the final runs in r²SCAN+U, an order with opposed spins at +3.0 meV per Mn has a gap about 0.4 eV wider than the given order's.", "Occupations of the d shells' natural orbitals, out of 1 for each spin, with U = 1.7 eV on Mn: Mn, majority 0.99 × 3, 0.98, 0.46 and minority 0.22, 0.10, 0.08, 0.07, 0.05.", "The electrons with a U may settle in several states, and this is the lowest that a search found in this cell.", "The band gap is direct, at the zone-boundary point k = (1, 0, 0). Both edges of the gap belong to the majority spin. Here k is in the reciprocal axes of the conventional cell."]}, "run_times": {"relaxation_and_ground_state": ["The learned potential PET-OMat, first guess at the structure, which DFT may not use (34 atoms): 14 s on 4 vCPUs (AMD EPYC).", "r²SCAN+U single point, 21 runs (spin-polarised): from 9 s (34 atoms, 24 k-points) to 67 s (68 atoms, 48 k-points) on 16 vCPUs, summing to 6.7 min.", "r²SCAN+U single point, 2 runs (34 atoms, 16 k-points, spin-polarised, light settings): 31 to 38 s each on 4 vCPUs (Intel Xeon).", "r²SCAN+U search for the lowest filling of the orbitals, 3 runs (34 atoms, 9 k-points, spin-polarised, light settings): 24 to 44 s each on 4 vCPUs, summing to 1.8 min.", "r²SCAN+U relaxation, 2 runs (34 atoms, 24 k-points, spin-polarised, 8 steps): 33 to 36 s each on 16 vCPUs.", "r²SCAN+U single point with band energies, 2 runs (34 atoms, 96 k-points, spin-polarised): 22 s (bands at 5 k-points) and 44 s (bands at 66 k-points) on 16 vCPUs (AMD EPYC).", "Together these used 2.6 vCPU-hours."]}}